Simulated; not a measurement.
{"material": "amorphous Ta₀.₆Mg₀.₄O₁.₉ on GaN", "family": "amorphous insulators on GaN and silicon carbide", "design": {"channel": "GaN", "host": "Ta", "guest": "Mg", "share": 0.4, "nitrogen": 0}, "what": "band alignment of amorphous Ta₀.₆Mg₀.₄O₁.₉ on GaN(0001)", "method": "The line-up is the mean of 10 stacks in r²SCAN, and the insulator's edges are the median of 6 vibrating cells in dielectric-dependent PBE0. All were quenched with the learned potential PET-MAD. The channel's edges are HSE06's, with spin–orbit coupling. The code is our DFT code, but for the channel's lattice and spin–orbit shift and the permittivity, which are VASP's. The interfaces are abrupt, with no interlayer. A stack has a gap if r²SCAN gives it over 0.3 eV at its one k-point. The others are averaged in, and the barriers are unsound if they are the majority. The optical permittivity is from r²SCAN in VASP.", "check_against_measurements": {"summary": "Barriers for holes were compared with 18 photoemission values from three groups, mostly of simple oxides on GaN. A change of insulator within one group's values was 0.63 eV off, against 1.03 eV for predicting no change, but among the metal oxides alone it was hardly better than predicting no change. Barriers for electrons failed the same check (1.6 eV off, no better than no change), and oxynitrides, the interface's own dipole and the other properties are unchecked.", "properties": {"barrier for holes": {"bar": "missed, with an error in a change of 0.63 eV, where 0.5 was allowed and predicting no change gives 1.03", "least_change_taken_as_resolved": "0.65 eV"}}, "failed": {"barrier for electrons": "an error in a change of 1.63 eV, against a bar of 0.50 and 1.60 for predicting no change"}}, "known_limit": "Against 12 measured cases on GaN and SiC, ten of this method's conduction edges were within about 0.8 eV, as often high as low. MgO's was about 3 eV too low, and that of an oxide of Al and Ti 1.5 eV too high. So a change in the barrier for electrons between insulators was no better than predicting none.", "caveats": ["By our own rule, a cell is partly crystallised if its cations' strongest Bragg peak is over half a perfect crystal's. Glassy ones have 0.15 to 0.4 of it, and some lie between.", "The hybrid's gaps of these glasses can miss those of real films by about 2 eV either way. Silica's is 9.9 eV against a measured 8.9 (Afanas'ev and Stesmans, 2000), and MgO's barriers on GaN are 2.3 eV for holes and 0.1 for electrons, against a measured 1.2 and 2.8 (Supardan and colleagues, 2019)."], "against_photoemission": "This very pair wasn't compared. In the check's Ta₂O₅ on GaN, the insulator's conduction edge over the channel's valence edge is 0.78 eV above one group's measured value, and the barrier for holes is 0.44 eV above one group's measured value. This design may miss by another amount.", "percent_of_stacks_with_a_gap": 100.0, "channel_gap_ev": 3.154, "values": {"electron_barrier_ev": 1.849, "hole_barrier_ev": 1.271, "insulator_gap_ev": 6.275, "density_g_cm3": 6.147, "optical_permittivity": 3.558}, "standard_errors_of_sampling": {"electron_barrier_ev": 0.169, "hole_barrier_ev": 0.096, "insulator_gap_ev": 0.168, "density_g_cm3": 0.108, "optical_permittivity": 0.055}, "partly_crystallised_but_counted_with_the_rest": {"stacks": "0 of 10", "cells_of_the_glass": "0 of 6"}, "definitions": "The barrier for holes is the channel's valence edge less the insulator's, and that for electrons is the insulator's conduction edge less the channel's. By our own rule, the glass's valence edge passes over one filled level for every 20 anions, which in oxides usually puts it 0.2 to 0.7 eV under the highest, and with nitrogen can put it further. Its conduction edge passes over up to as many empty levels that are spread over fewer than ten atoms.", "run_times": ["r²SCAN and HSE06 on the channel's crystal in our DFT code (4 atoms): 11 s on 16 vCPUs (Intel Xeon).", "melt, quench and vibrations of the glass with PET-MAD, 6 runs (107 atoms): 2,184 to 2,443 s each on 4 vCPUs (AMD EPYC).", "r²SCAN relaxation of the glass in our DFT code, 6 runs (107 atoms): 145 to 549 s each on 16 vCPUs (AMD EPYC, Intel Xeon).", "levels of the glass in our DFT code, once with HSE06 and twice with dielectric-dependent PBE0, 6 runs (107 atoms): 219 to 254 s each on 16 vCPUs (AMD EPYC).", "melt and quench of the insulator on the channel with PET-MAD, 10 runs (293 atoms): 754 to 2,366 s each on 16 vCPUs (AMD EPYC, Intel Xeon).", "r²SCAN relaxation of the stack in our DFT code, 10 runs (383 atoms): 491 to 1,265 s each on 16 vCPUs (AMD EPYC, Intel Xeon)."]}